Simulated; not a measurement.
{"formula": "SiO2", "space_group": "I-43m", "property": "spin–orbit splittings at the band edges", "method": {"name": "r²SCAN with spin–orbit coupling", "program": "dft", "known_error": "In our tests on 11 semiconductors with no atom heavier than tellurium, r²SCAN's split-off energies were typically 5% under the measured ones (in Carrier and Wei, arXiv:cond-mat/0403409), while its gaps are usually too narrow, and its spin splittings have had only one test against measurement (Sakano et al., arXiv:1205.3005)."}, "notes": ["The bands, and so the gap, were made self-consistent with spin–orbit coupling, with no atom moved.", "The remaining notes are on the crystal's structure and ground state.", "The gap in r²SCAN is typically 20 to 30% too narrow, by our tests."], "caution": "The crystal's structure or ground state is in some doubt; see the notes after the results.", "values": {"r²SCAN_gap_without_the_coupling_eV": 6.52, "r²SCAN_gap_with_the_coupling_eV": 6.52, "valence_top_at": "H", "conduction_bottom_at": "Γ", "valence_split_off_energy_eV": 0.016, "valence_spin_splitting_meV": 0, "conduction_spin_splitting_meV": 0, "conduction_spin_splitting_coefficient_α_eV_Å": "under 0.05"}, "measured": ["Measured on SiO2 (amorphous): band gap 8.9 eV (approximate).", "Measured on SiO2 (phase not stated): band gap 9.0 eV (300 K).", "Measured on SiO2 (phase not stated): band gap 8.8 eV."], "structure": {"cell": {"a": 8.774}, "sites": [["Si", "12d", 0.25, 0.5, 0], ["O", "24g", 0.1452, 0.1452, 0.4597]], "relaxed_in": "r²SCAN", "starting_structure": "a calculated one from the Materials Project"}, "ground_state": {"method": "r²SCAN", "program": "dft", "energy_above_hull_meV_per_atom": 16, "magnetic_order": "none"}, "notes_on_the_results": {"notes": ["Without the coupling, the valence edge at H is a threefold level. With it, the edge there is fourfold, counting spins, and a twofold level lies 16 meV lower, which is the split-off energy.", "Without the coupling, the conduction edge isn't a threefold level that lies clear of the other bands, so it gets no split-off energy.", "Spins at the valence edge: the band's two branches lie within 1 meV of each other. At H the level is fourfold, or nearly, so no one linear coefficient describes it.", "Spins at the conduction edge: the band's two branches lie within 1 meV of each other. Near Γ they have no splitting that is linear in k, or one with a coefficient under 0.05 eV Å.", "The remaining notes are on the crystal's structure and ground state.", "The crystal lies 16 meV per atom above another structure of this formula, a measured one (COD 9005017) in space group P3_221."]}, "run_times": {"this_property": ["r²SCAN+SOC single point with band energies (18 atoms, 3×3×3 k-mesh, with a search for the band edges over many further k-points): 29 s on 16 vCPUs (AMD EPYC)."]}}